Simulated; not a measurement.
{"formula": "RbLu2CuSeS3", "space_group": "Cmcm", "property": "effective masses", "method": {"name": "r²SCAN without spin–orbit coupling or phonons, as the bare bands' conductivity masses, averaged over each edge's carriers at 300 K", "program": "The DFT code and BoltzTraP2 26.3.1", "known_error": "In our tests against HSE06 with spin–orbit coupling, r²SCAN's mean masses were 8% off for the electrons of 12 semiconductors and 13% off for the holes of nine, which were mostly too light."}, "notes": ["A carrier's mass is the harmonic mean over directions.", "The distance to the next band is the least at one k-point, among the states within 0.1 eV of the edge.", "Coordinates of k are in the reciprocal axes of the conventional cell.", "The remaining notes are on the crystal's structure and ground state.", "r²SCAN puts Cu's and Ag's filled d levels too high, so such a compound's gap is typically 0.6 to 1.1 eV too narrow, and can close."], "structure": {"cell": {"a": 3.948, "b": 13.608, "c": 13.747}, "sites": [["Rb", "4c", 0, 0.1176, 0.25], ["Lu", "8f", 0, 0.3663, 0.0586], ["Cu", "4c", 0, 0.8306, 0.25], ["Se", "4c", 0, 0.4318, 0.25], ["S", "4a", 0, 0, 0], ["S", "8f", 0, 0.2567, 0.6052]], "relaxed_in": "r²SCAN", "starting_structure": "a calculated one from the Open Quantum Materials Database"}, "values": {"electron_mass_mₑ": 0.65, "electron_masses_by_direction_mₑ": {"along a": 0.29, "along b": 1.2, "along c": 3.1}, "electron_density_of_states_mass_mₑ": 1.0, "effective_density_of_conduction_states_at_300_K_per_cm3": 2.7e+19, "conduction_bottom_at": "zone-boundary point k = (0, 1, 0)", "distance_to_the_next_conduction_band_eV": 0.0, "hole_mass_mₑ": 0.83, "hole_masses_by_direction_mₑ": {"along a": 0.37, "along c": 1.3, "along b": 6.3}, "hole_density_of_states_mass_mₑ": 1.2, "effective_density_of_valence_states_at_300_K_per_cm3": 3.3e+19, "valence_top_at": "Γ", "distance_to_the_next_valence_band_eV": 0.15}, "ground_state": {"method": "r²SCAN", "program": "dft", "energy_above_hull_meV_per_atom": 9, "magnetic_order": "none"}, "run_times": {"this_property": ["r²SCAN single point with band energies, 6 runs (16 atoms, 24 k-points): from 14 s (bands at 48 k-points) to 51 s (bands at 320 k-points) on 16 vCPUs (Intel Xeon), summing to 3.0 min.", "BoltzTraP2, band interpolation and Boltzmann transport (16 atoms, 6 bands, 426 irreducible k-points): 17 s on 4 vCPUs (AMD EPYC).", "Together these used 49 vCPU-minutes."]}}